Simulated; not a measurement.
{"formula": "Mg2Si", "space_group": "Fm-3m", "property": "the optical frequencies, with the atoms that move in each", "method": {"name": "lattice dynamics at Γ, starting from the crystal as relaxed in B3LYP", "program": "our DFT code", "run_in": "B3LYP", "as_run": ["Our DFT code calculated the vibrations at Γ by perturbation theory in B3LYP, for the relaxed crystal."], "in_general": "The harmonic frequencies at the zone centre of the primitive cell are calculated in the ground state's own method and magnetic order, for a metal or an insulator. They leave out the longitudinal shift, anharmonicity and the rest of the zone, so they can't show that a crystal is stable. Against 15 or more crystals' measurements, r²SCAN's and HSE06's highest frequency was typically 2 or 3% off, more if soft. Our DFT code gives the force constants, or VASP the forces on displaced atoms, from which our own scripts take them. The scripts impose the crystal's symmetry and the acoustic sum rule, and find the modes."}, "notes": ["Our DFT code calculated the vibrations at Γ by perturbation theory in B3LYP, for the relaxed crystal."], "values": {"lowest_optical_vibration_at_Γ_in_cm⁻¹": 254, "highest_vibration_at_Γ_without_the_longitudinal_shift_in_cm⁻¹": 264}, "structure": {"cell": {"a": 6.363}, "sites": [["Mg", "8c", 0.25, 0.25, 0.25], ["Si", "4a", 0, 0, 0]], "relaxed_in": "B3LYP", "starting_structure": "a measured one from the Crystallography Open Database"}, "notes_on_the_results": {"notes": ["Optical vibrations at Γ in cm⁻¹, each with the element that has the largest share of its kinetic energy: 254 (×3, 100% Mg), 264 (×3, 63% Si). In a polar crystal these are the transverse frequencies.", "Each element's frequency in cm⁻¹, if one of its atoms moved in every primitive cell, all in step, with the other atoms held, as a root mean square over sites and directions: Mg 212 and Si 210. The root mean square of all the frequencies at Γ, with the three acoustic ones as zero, is 211 cm⁻¹."]}, "run_times": {"this_calculation": ["Our DFT code, B3LYP DFPT Γ-point phonons with their ground state (3 atoms, 6×6×6 k-mesh): 26 s on 16 vCPUs (Intel Xeon)."]}}